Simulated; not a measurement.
{"formula": "Li3Ce3TiS8", "space_group": "R-3m", "property": "Bader charges", "method": {"name": "r²SCAN, with Bader's analysis of the density", "program": "our DFT code", "known_error": "In our tests on over 100 crystals, our DFT code's and VASP's mean charges of an element differed by 0.01 e in the median, and by about 0.3 e at most, in perchlorates, where our DFT code's match a calculation with all the electrons."}, "notes": ["Sites are numbered by element in the order of the structure's list, and are given only where an element's atoms differ by 0.05 e or more.", "A Bader charge is not an oxidation state: in a salt it's usually smaller, and in an alloy it also counts how the atoms share the space.", "Our own script averages the atoms' charges, and gives any maximum of the density on a bond between two like atoms of a non-metal or metalloid to those atoms.", "Electrons between the atoms, as in an electride, count as an atom's unless the density has a maximum there.", "The remaining notes are on the crystal's structure and ground state.", "r²SCAN leaves the 4f electron of trivalent Ce at the Fermi level, which can make an insulator a metal. A partly filled 4f shell has several states in r²SCAN, and a calculation can end in one that is up to 0.1 eV per atom above the lowest.", "r²SCAN can give a metal moments that are too large, or that the real one lacks, and can choose the wrong order."], "caution": "The crystal's structure or ground state is in some doubt; see the notes after the results.", "structure": {"cell": {"a": 7.997, "c": 18.3}, "sites": [["Li", "9d", 0.5, 0, 0.5], ["Ce", "9e", 0.5, 0, 0], ["Ti", "3a", 0, 0, 0], ["S", "6c", 0, 0, 0.2463], ["S", "18h", 0.147, 0.853, 0.0786]], "relaxed_in": "r²SCAN", "starting_structure": "a calculated one from the Alexandria database"}, "values": {"mean_charges_e": {"Li": 0.91, "Ce": 1.87, "Ti": 1.91, "S": -1.28}, "charges_of_unlike_sites_e": {"S1": -1.35, "S2": -1.26}, "mean_basin_volumes_Å3": {"Li": 3.9, "Ce": 20.2, "Ti": 9.3, "S": 31.7}}, "ground_state": {"method": "r²SCAN", "program": "our DFT code", "energy_above_hull_meV_per_atom": 61, "magnetic_order": "ferromagnetic", "kind_of_order_is_decided_in_this_method": false}, "notes_on_the_results": {"notes": ["The remaining notes are on the crystal's structure and ground state.", "The magnetic order is undecided, since the states that were compared may fill their orbitals differently."]}, "run_times": {"this_property": ["Our DFT code, r²SCAN single point with Bader charges (15 atoms, 400 k-points, spin-polarised): 34 min on 16 vCPUs (Intel Xeon)."]}}